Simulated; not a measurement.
{"formula": "GaSiTe", "space_group": "R-3m", "property": "orbital make-up of the electronic states", "method": {"name": "r²SCAN+rVV10, with Löwdin's projections of the states", "program": "our DFT code", "known_error": "In our tests on 61 crystals, our DFT code and VASP agreed within 0.05 eV on a centre and 1 point on a share nine times in ten, but another choice of orbitals often changes a share by 10 to 60% of itself, and typically moves a centre by 0.1 eV, or by 0.3 for an early metal's d and 0.7 for a metal's p."}, "notes": ["Our DFT code projects the states on free atoms' orbitals, made orthogonal by Löwdin's method, and our own script averages over energy, so counts and shares are approximate.", "A shell's centre is the mean energy of the middle 80% of its filled states, over all its element's atoms, and its marks are the means around their 10% and 90% points. Its count includes its share of the bonds, so a formally empty shell has one too.", "Energies are from the valence-band top, and states are counted down to −17 eV. A shell may have gaps between its marks, so its centre is a mean and needn't be a level. Weight in a distant band can pull a mark far out, and the centre too.", "The shares of the highest filled and the lowest empty state are means over any states that are degenerate with them. Those within 0.3 eV can differ, since a flatter band nearby can outweigh that state.", "The rest of the states lies in shells that aren't named, such as most elements' outer s, or in no orbital, as between the atoms.", "These states are calculated without spin–orbit coupling, which would split Te 5p.", "The remaining notes are on the crystal's structure and ground state.", "Without spin–orbit coupling, a narrow gap in r²SCAN+rVV10 of a compound of Sb, Te, Hg or Tl can be too wide as well as too narrow."], "structure": {"cell": {"a": 3.982, "c": 34.869}, "sites": [["Ga", "6c", 0, 0, 0.2455], ["Si", "6c", 0, 0, 0.177], ["Te", "6c", 0, 0, 0.3841]], "relaxed_in": "r²SCAN+rVV10", "starting_structure": "a calculated one, made by putting other elements into a structure from the Materials Project or the Crystallography Open Database and relaxing it with the learned potential PET-OMat"}, "values": {"filled_shells": {"Ga 4s": {"electrons_per_atom": 1.1, "centre_eV": -7.28, "lower_mark_eV": -12.3, "upper_mark_eV": -3.8}, "Ga 4p": {"electrons_per_atom": 1.9, "centre_eV": null, "lower_mark_eV": null, "upper_mark_eV": -1.8}, "Si 3p": {"electrons_per_atom": 2.8, "centre_eV": -3.79, "lower_mark_eV": null, "upper_mark_eV": -1.6}, "Te 5s": {"electrons_per_atom": 1.7, "centre_eV": -11.52, "lower_mark_eV": -12.9, "upper_mark_eV": -6.2}, "Te 5p": {"electrons_per_atom": 4.2, "centre_eV": -3.16, "lower_mark_eV": -6.4, "upper_mark_eV": -1.5}}, "shares_within_0.3_eV_of_the_valence_band_top_percent": {"Te 5p": 46, "Si 3p": 31, "Ga 4p": 13, "Ga 4s": 4, "Te 5s": 1, "the rest": 3}, "shares_within_0.3_eV_of_the_conduction_band_bottom_percent": {"Ga 4s": 26, "Te 5p": 20, "Si 3p": 20, "Ga 4p": 15, "Te 5s": 3, "the rest": 17}, "shares_of_the_highest_filled_state_percent": {"Te 5p": 49, "Si 3p": 31, "Ga 4p": 12, "Ga 4s": 4, "Te 5s": 1, "the rest": 4}, "shares_of_the_lowest_empty_state_percent": {"Ga 4s": 33, "Te 5p": 24, "Ga 4p": 17, "Si 3p": 10, "Te 5s": 5, "the rest": 12}}, "ground_state": {"method": "r²SCAN+rVV10", "program": "our DFT code", "energy_above_hull_meV_per_atom": 25, "magnetic_order": "none"}, "notes_on_the_results": {"notes": ["Part of Ga 4p lies far down, among the s bands, which pull its lower mark down to −11.9 eV, and can pull its centre too, which comes out at −4.89 eV, so neither is given as a value.", "Part of Si 3p lies far down, among the s bands, which pull its lower mark down to −8.2 eV, so that isn't given as a value."]}, "run_times": {"this_property": ["Our DFT code, r²SCAN+rVV10 single point with density of states (6 atoms, 9×9×9 k-mesh, 16×16×16 k-mesh for the density of states): 18 s on 16 vCPUs (AMD EPYC)."]}}